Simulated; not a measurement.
{"material": "amorphous Si₃N₄", "defect": "P in place of N", "method": "These results are calculated by density functional theory, in the hybrid HSE06 unless a key names another functional. The film is modelled by 6 periodic cells, with no surface, which were chosen from 32 for a low energy, a wide gap and few dangling bonds. First learned NEP potentials quenched them from the melt at about 20 K/ps and a chosen density, with springs against gas molecules, and the learned PET-MAD-S 1.6 annealed those. r²SCAN then aged each by keeping whichever of over 100 local disturbances lowered it, and r²SCAN+rVV10 relaxed it to zero stress. Plain r²SCAN then relaxed its atoms once more. Each site is a random N atom of a cell. The film only relaxes about the defect, and isn't melted or annealed with it, so an impurity that was there during growth may be bonded otherwise. Our plane-wave PAW DFT code relaxed each charge at fixed volume and spin, first in r²SCAN (500 eV) from distorted starts and from the neighbouring charges' structures, and then in HSE06 (450 eV) from the best of those, at Γ. Spin–orbit coupling and zero-point motion are left out. Charged cells have Kumagai and Oba's correction, and vertical levels that of Gake et al., both in our own code, with the film's dielectric constants from perturbation theory in r²SCAN, at Γ in one to three of its cells.", "known_error": "In our tests, mostly on vacancies, H and main-group guests in oxides and nitrides, a site's thermodynamic level in HSE06 moved by 0.05 eV in VASP at the same structures (root mean square), by 0.2 in a cell four times as large, and by 0.2 with 60% more starts, which moved a mean of six sites by 0.1. Most hardly moved, and a few by 1 eV or more. Those starts moved HSE06's vertical levels by 0.4 eV, and formation energies in both HSE06 and r²SCAN by 0.2, apart from two sites in Si₃N₄. Where we compared them, HSE06's gaps of such cells lay from about 1.5 eV under measured ones (SiO₂ and AlN) to about 1 over (Nb₂O₅), so whether a level near an edge is in a real film's gap isn't settled.", "check_against_measurements": "We found no measured level of an identified defect in an amorphous nitride. In HSE06, eleven vertical levels in amorphous oxides were 0.9 eV from measured absorption, photoemission and detrapping energies (root mean square), which misses our bar of 0.6, though an absorption also has the attraction that these leave out. The error in a change was 1.2 eV, against 2.1 for predicting none. HSE06's thermodynamic levels in two silicate glasses failed against redox potentials in melts: under 80% of pairs were in order, and changes were worse than predicting none. A melt compensates each charge and these cells don't, and the errors follow the defect's charge, by about 1 eV for each unit.", "warnings": ["Some of these results are doubtful; see the notes after them."], "definitions": "A level is the Fermi level at which two relaxed charges are equal in energy, whatever barrier lies between them. A vertical level keeps the atoms of its first charge, and has no attraction between electron and hole. Each method's edges are its own highest filled and lowest empty levels of the same cell with nothing added. They can be tail states, and they and the film's own traps can lie on the miscoordinated atoms that a fast quench leaves. U is the level at which a charge gains an electron less that at which it loses one. It is given only at sites where every carrier is on or beside the defect, so its mean needn't be the difference of the mean levels. A carrier counts as spread if under about half of it lies in a sphere of 15 atoms' volume. So small a cell can't hold a shallow, hydrogen-like state. A state with no unpaired electron is spin-restricted. Each method has its own state of each charge, which is the lowest that it found, except that one with a spread carrier has to be 0.7 eV lower to count, and one with a carrier trapped elsewhere 0.5 eV. Charges that weren't tried can be lower, as the film itself can trap further carriers. A bond is any contact within 0.45 Å of the covalent radii's sum that no third atom bridges at over 80°. Formation energies have the Fermi level at the method's own valence edge, and exchange atoms with black P and N₂ molecules. They leave out what the glass itself gained, where undoing the defect shows a gain. An atom's spin or share is that in its Voronoi cell.", "charges_tried": ["+1", "0", "−1"], "site": "1 of 6", "place_angstrom": [0.49, 6.99, 7.58], "bonds_of_the_N_that_was_there_in_r2scan": "Si at 1.66, Si at 1.68, Si at 1.68 Å", "the_host_cells_atoms_by_number_of_bonds_in_r2scan": {"N": {"2": 2, "3": 59, "4": 3}, "Si": {"4": 47, "5": 1}}, "structure_before_relaxing_made_from_the_r2scan_host": {"lattice_angstrom": [[10.575, -0.064, 0.261], [-0.064, 10.598, 0.263], [0.263, 0.264, 11.013]], "positions_angstrom": {"N1": [5.86, 10.84, 11.1], "N2": [1.04, 10.21, 10.11], "N3": [1.37, 6.85, 0.72], "N4": [6.43, 2.37, 1.78], "N5": [6.8, 9.66, 8.43], "N6": [8.39, 6.2, 10.45], "N7": [9.11, 1.7, 3.11], "N8": [3.41, 5.21, 10.64], "N9": [2.42, 2.71, 6.55], "N10": [6.67, 8.37, 11.04], "N11": [2.14, 8.82, 8.37], "N12": [4.31, 4.57, 7.54], "N13": [10.57, 7.93, 3.21], "N14": [2.46, 6.14, 8.75], "N15": [5.8, 4.85, 0.33], "N16": [7.61, 4.13, 3.67], "N17": [10.26, 10.36, 1.89], "N18": [6.0, 1.8, 7.98], "N19": [4.03, 0.7, 6.29], "N20": [7.78, 2.88, 6.27], "N21": [1.61, 2.52, 3.01], "N22": [7.38, 2.46, 10.07], "N23": [0.66, 5.0, 5.82], "N24": [8.38, 9.47, 3.97], "N25": [6.26, 0.21, 5.34], "N26": [8.85, 6.24, 7.53], "N27": [10.48, 2.3, 5.57], "N28": [8.78, 1.52, 8.12], "N29": [8.35, 6.68, 4.36], "N30": [3.2, 0.76, 8.81], "N31": [2.04, 1.33, 0.42], "N32": [7.31, 10.53, 1.84], "N33": [10.16, 8.44, 5.83], "N34": [1.06, 0.19, 6.83], "N35": [1.49, 5.61, 3.24], "N36": [4.04, 6.52, 1.69], "N37": [0.43, 5.0, 10.42], "N38": [5.37, 7.15, 4.33], "N39": [10.44, 2.09, 10.45], "N40": [3.53, 3.65, 1.97], "N41": [6.86, 6.54, 2.11], "N42": [10.54, 3.8, 8.13], "N43": [7.3, 8.27, 6.18], "N44": [6.46, 5.39, 5.93], "N45": [9.54, 5.72, 2.01], "N46": [3.12, 4.54, 4.73], "N47": [3.68, 8.89, 10.78], "N48": [2.29, 3.32, 9.22], "N49": [8.63, 10.54, 10.34], "N50": [7.07, 4.43, 8.45], "N51": [9.64, 9.11, 8.41], "N52": [4.94, 8.86, 2.1], "N53": [4.69, 2.59, 10.42], "N54": [8.99, 0.14, 5.95], "N55": [4.15, 0.78, 2.23], "N56": [5.3, 2.98, 5.49], "N57": [2.66, 7.0, 5.89], "N58": [3.76, 9.32, 4.57], "N59": [6.28, 6.78, 8.38], "N60": [2.3, 9.06, 2.24], "N61": [4.75, 8.52, 6.75], "N62": [8.3, 3.71, 0.99], "N63": [0.56, 10.64, 4.13], "Si64": [5.8, 1.62, 9.67], "Si65": [0.72, 9.53, 2.73], "Si66": [7.63, 9.87, 5.49], "Si67": [2.42, 4.09, 3.21], "Si68": [3.72, 9.75, 2.94], "Si69": [4.95, 8.96, 0.35], "Si70": [2.12, 7.3, 7.59], "Si71": [2.7, 9.78, 9.67], "Si72": [0.77, 0.85, 11.01], "Si73": [4.17, 4.9, 0.93], "Si74": [7.39, 2.81, 8.03], "Si75": [10.58, 10.13, 5.98], "Si76": [6.89, 6.89, 5.23], "Si77": [8.92, 1.62, 9.87], "Si78": [9.34, 8.07, 4.35], "Si79": [0.84, 3.38, 6.35], "Si80": [9.26, 5.02, 0.46], "Si81": [5.87, 5.29, 7.54], "Si82": [10.4, 5.42, 7.49], "Si83": [5.35, 7.23, 2.63], "Si84": [7.79, 5.95, 8.82], "Si85": [7.97, 2.89, 2.5], "Si86": [0.63, 3.56, 9.45], "Si87": [6.81, 3.87, 5.22], "Si88": [6.26, 8.34, 7.6], "Si89": [1.91, 5.74, 4.95], "Si90": [9.7, 7.76, 7.34], "Si91": [5.56, 1.5, 6.33], "Si92": [8.32, 10.19, 8.65], "Si93": [6.71, 3.36, 0.37], "Si94": [8.81, 0.06, 2.5], "Si95": [3.34, 4.7, 8.97], "Si96": [7.46, 9.94, 11.36], "Si97": [8.1, 5.7, 3.0], "Si98": [3.16, 2.06, 9.98], "Si99": [0.45, 6.52, 2.19], "Si100": [6.74, 6.39, 0.4], "Si101": [1.89, 6.0, 10.43], "Si102": [9.05, 1.78, 6.37], "Si103": [2.88, 2.01, 1.82], "Si104": [3.81, 3.69, 6.05], "Si105": [0.2, 1.76, 3.68], "Si106": [4.66, 10.0, 5.84], "Si107": [2.61, 1.06, 7.12], "Si108": [0.65, 9.73, 8.48], "Si109": [2.79, 7.73, 1.17], "Si110": [4.08, 7.78, 5.33], "Si111": [5.81, 0.81, 1.54], "P112": [0.49, 6.99, 7.58]}}, "gap_in_hse06_ev": 4.44, "gap_in_r2scan_ev": 3.48, "levels": [{"charges": "+1/0", "above_valence_edge_in_hse06_ev": 1.84, "below_conduction_edge_in_hse06_ev": 2.6, "above_valence_edge_in_r2scan_ev": 1.24}, {"charges": "0/−1", "above_valence_edge_in_hse06_ev": 3.36, "below_conduction_edge_in_hse06_ev": 1.08, "above_valence_edge_in_r2scan_ev": 2.61}], "vertical_levels": [{"from_charge": "+1", "to_charge": "0", "above_valence_edge_in_hse06_ev": 2.6, "below_conduction_edge_in_hse06_ev": 1.84}, {"from_charge": "0", "to_charge": "+1", "above_valence_edge_in_hse06_ev": 0.93, "below_conduction_edge_in_hse06_ev": 3.51}, {"from_charge": "−1", "to_charge": "0", "above_valence_edge_in_hse06_ev": 1.64, "below_conduction_edge_in_hse06_ev": 2.79}], "u_by_charge_in_hse06_ev": {"0": 1.52}, "states_in_hse06": [{"charge": "+1", "unpaired_electrons": 1, "carriers": "on or beside the defect", "lowest_of_the_charges_tried_at_fermi_levels": "below 1.84 eV", "formation_energy_in_r2scan_ev": 2.24, "correction_included_in_hse06_ev": 0.31, "bonds_of_the_added_P": "N at 1.88, Si at 2.33 Å", "new_bonds_between_anions": ["N6–P112 at 1.88 Å"], "shortest_new_or_shortened_unbridged_contacts_between_the_films_cations": ["Si70–Si90 at 2.38 Å"], "atoms_with_most_spin": [{"atom": "P112", "spin": 0.71}], "unpaired_electrons_tried_in_either_method": [1], "starts": {"HSE06": 1, "r²SCAN": 21}, "largest_force_ev_per_angstrom": 0.023, "relaxed_positions_of_atoms_that_moved_over_0.15_angstrom": {"N1": [5.68, 10.9, 11.07], "N4": [6.42, 2.22, 1.74], "N6": [8.39, 6.32, 10.59], "N8": [3.33, 5.54, 10.36], "N12": [4.27, 4.72, 7.53], "N14": [1.73, 5.97, 8.52], "N23": [0.79, 5.05, 6.03], "N26": [9.4, 6.32, 7.97], "N32": [7.36, 10.35, 1.73], "N37": [0.34, 4.89, 10.49], "N40": [3.37, 3.72, 1.78], "N42": [10.57, 3.65, 8.19], "N59": [6.46, 6.81, 8.32], "N62": [8.14, 3.72, 1.01], "Si70": [1.85, 7.44, 7.44], "Si73": [4.05, 4.96, 0.76], "Si80": [9.22, 4.91, 0.59], "Si82": [10.79, 5.32, 7.87], "Si86": [0.59, 3.42, 9.53], "Si90": [10.11, 7.77, 7.37], "Si93": [6.57, 3.28, 0.36], "Si95": [3.15, 4.74, 8.85], "Si96": [7.88, 9.44, 11.41], "Si100": [6.58, 6.34, 0.44], "Si101": [1.67, 6.02, 10.42], "Si111": [5.83, 0.64, 1.45], "P112": [-1.1, 7.89, 10.63]}}, {"charge": "0", "unpaired_electrons": 0, "lowest_of_the_charges_tried_at_fermi_levels": "above 1.84 eV and below 3.36 eV", "formation_energy_in_r2scan_ev": 3.47, "bonds_of_the_added_P": "N at 1.91, Si at 2.28 Å", "new_bonds_between_anions": ["N6–P112 at 1.91 Å"], "shortest_new_or_shortened_unbridged_contacts_between_the_films_cations": ["Si70–Si90 at 2.38 Å"], "other_minima": [{"uncorrected_energy_over_this_in_hse06_ev": 0.09, "unpaired_electrons": 0}], "unpaired_electrons_tried_in_either_method": [0], "starts": {"HSE06": 2, "r²SCAN": 15}, "largest_force_ev_per_angstrom": 0.046, "relaxed_positions_of_atoms_that_moved_over_0.15_angstrom": {"N1": [5.66, 10.92, 11.07], "N4": [6.46, 2.21, 1.73], "N8": [3.32, 5.54, 10.36], "N12": [4.24, 4.72, 7.54], "N14": [1.72, 5.96, 8.52], "N23": [0.8, 5.05, 6.04], "N26": [9.37, 6.32, 7.95], "N32": [7.38, 10.33, 1.71], "N37": [0.33, 4.9, 10.5], "N40": [3.37, 3.72, 1.79], "N42": [10.55, 3.65, 8.2], "N45": [9.57, 5.49, 2.23], "N51": [9.75, 9.19, 8.27], "N53": [4.67, 2.73, 10.34], "N59": [6.43, 6.8, 8.3], "N62": [8.17, 3.77, 1.03], "Si70": [1.84, 7.43, 7.44], "Si73": [4.04, 4.95, 0.75], "Si80": [9.22, 5.04, 0.61], "Si82": [10.78, 5.32, 7.87], "Si86": [0.56, 3.44, 9.55], "Si90": [10.09, 7.78, 7.37], "Si95": [3.13, 4.73, 8.86], "Si96": [7.99, 9.33, 11.42], "Si100": [6.58, 6.32, 0.44], "Si101": [1.65, 6.03, 10.42], "Si111": [5.86, 0.63, 1.43], "P112": [-1.07, 7.77, 10.63]}}, {"charge": "−1", "unpaired_electrons": 1, "carriers": "on or beside the defect", "lowest_of_the_charges_tried_at_fermi_levels": "above 3.36 eV", "formation_energy_in_r2scan_ev": 6.08, "correction_included_in_hse06_ev": 0.08, "bonds_of_the_added_P": "Si at 2.22, Si at 2.47 Å", "shortest_new_or_shortened_unbridged_contacts_between_the_films_cations": ["Si70–Si90 at 2.40 Å"], "atoms_with_most_spin": [{"atom": "P112", "spin": 0.67}, {"atom": "N6", "spin": 0.12, "from_the_added_atom_angstrom": 2.6, "bonds": "Si at 1.69, Si at 1.72, Si at 1.80 Å"}], "unpaired_electrons_tried_in_either_method": [1], "starts": {"HSE06": 1, "r²SCAN": 23}, "largest_force_ev_per_angstrom": 0.037, "relaxed_positions_of_atoms_that_moved_over_0.15_angstrom": {"N1": [5.66, 10.96, 11.08], "N6": [8.2, 6.04, 10.43], "N8": [3.31, 5.55, 10.36], "N12": [4.22, 4.71, 7.53], "N14": [1.72, 5.97, 8.52], "N15": [5.66, 4.81, 0.27], "N23": [0.81, 5.05, 6.06], "N26": [9.35, 6.3, 7.92], "N32": [7.38, 10.36, 1.74], "N37": [0.31, 4.96, 10.5], "N39": [10.34, 2.04, 10.57], "N40": [3.36, 3.73, 1.8], "N42": [10.53, 3.66, 8.21], "N45": [9.61, 5.46, 2.29], "N53": [4.63, 2.76, 10.31], "N59": [6.4, 6.78, 8.27], "N62": [8.21, 3.86, 1.08], "Si70": [1.83, 7.44, 7.45], "Si73": [4.03, 4.96, 0.76], "Si80": [9.2, 5.23, 0.59], "Si82": [10.76, 5.33, 7.88], "Si86": [0.52, 3.48, 9.58], "Si90": [10.07, 7.77, 7.39], "Si95": [3.12, 4.72, 8.87], "Si96": [8.04, 9.33, 11.48], "Si101": [1.65, 6.05, 10.43], "Si111": [5.89, 0.68, 1.43], "P112": [-0.83, 7.99, 10.97]}}], "notes_on_the_results": {"warnings": ["In Si₃N₄, in both HSE06 and r²SCAN, a longer search lowered a few sites of defects in place of N by 2 eV or more, as the network rebonded about them, so these formation energies are the least settled."]}}